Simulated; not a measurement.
{"formula": "ZrNbCo", "space_group": "Fmmm", "property": "electric field gradients and quadrupole couplings", "method": {"name": "r²SCAN", "program": "dft", "known_error": "In our tests on 74 crystals, 83 quadrupole couplings of various elements lay typically 10% from the measured ones, and within 25% four times in five, though small ones can be far off."}, "notes": ["The gradients are for atoms at rest. Vzz is the tensor's principal value of largest size. A coupling is the size of eQVzz/h, for the isotope's tabulated quadrupole moment Q (Stone, IAEA, INDC(NDS)-0833, 2021).", "The remaining notes are on the crystal's structure and ground state.", "r²SCAN puts the magnetic metals Cr, Fe and Co too low in energy beside many of their compounds, so one that has been made can seem unstable, most of all where that element is among its competing phases."], "caution": "Some of these results are doubtful; see the notes after them.", "values": {"sites": {"Zr": {"Vzz_1e21_V_per_m2": -10.7, "asymmetry": 0.93, "isotope": "91Zr", "quadrupole_coupling_size_MHz": 45.4, "highest_NQR_line_MHz": 12.2}, "Nb": {"Vzz_1e21_V_per_m2": 4.61, "asymmetry": 0.08, "Vzz_axis": "along c (towards a neighbouring Nb)", "isotope": "93Nb", "quadrupole_coupling_size_MHz": 35.6, "highest_NQR_line_MHz": 5.94}, "Co": {"Vzz_1e21_V_per_m2": 1.61, "asymmetry": 0.49, "isotope": "59Co", "quadrupole_coupling_size_MHz": 16.4, "highest_NQR_line_MHz": 3.42}}}, "structure": {"cell": {"a": 5.212, "b": 8.663, "c": 8.829}, "sites": [["Zr", "8h", 0, 0.1667, 0], ["Nb", "8i", 0, 0, 0.3379], ["Co", "8f", 0.25, 0.25, 0.25]], "relaxed_in": "r²SCAN", "starting_structure": "a calculated one from the Alexandria database"}, "ground_state": {"method": "r²SCAN", "program": "dft", "energy_above_hull_meV_per_atom": 106, "magnetic_order": "none"}, "notes_on_the_results": {"notes": ["By Löwdin's projections, Nb's d orbitals hold 4.35 electrons, and dxy + dx²−y² − (dxz + dyz)/2 − dz² is −0.08, with z along the axis of Vzz. These counts move charge from anions to cations, so they compare only between sites with like neighbours, and to about 0.03 electron. A positive imbalance makes Vzz more positive, but uneven p orbitals, which aren't counted, often outweigh it.", "At Zr and Co, a coarser mesh of k-points may change the gradient by up to a quarter, or by 0.04 × 10²¹ V/m² where it is small.", "Where the asymmetry is near 1, Vzz's sign and axis say little."]}, "run_times": {"this_property": ["r²SCAN single point with electric field gradients (6 atoms, 16×16×16 k-mesh): 16 s on 16 vCPUs (AMD EPYC).", "r²SCAN single point with electric field gradients (6 atoms, 1,920 k-points): 35 s on 4 vCPUs (AMD EPYC).", "r²SCAN single point (6 atoms, 864 k-points): 26 s on 4 vCPUs (AMD EPYC).", "Together these used 8.3 vCPU-minutes."]}}